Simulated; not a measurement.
{"formula": "La3Te4", "space_group": "I-43d", "property": "the band gap in LAK, TASK, mTASK or HLE17, semilocal stand-ins for a hybrid", "method": {"name": "a meta-GGA made for gaps, starting from the crystal as relaxed in r²SCAN+rVV10", "program": "VASP 6.6.1", "settings": {"functional": "TASK"}, "run_in": "TASK", "in_general": "Each meta-GGA is self-consistent on the ground state's structure and magnetic order, without spin–orbit coupling. In our tests against measured gaps, mean errors for s–p semiconductors and wide-gap insulators were: TASK +0.1 and −0.5 eV, mTASK +0.4 and +0.5, LAK −0.2 and −2.4, HLE17 −0.3 and −1.7, and r²SCAN −0.6 and −2.5. All were low for oxides with empty d shells, and TASK averaged −0.7 in oxides and fluorides. VASP gives the levels, and our own scripts find the band edges. Any check in GPAW calls Libxc through a wrapper of our own for LAK and HLE17, and makes some of its PAW files afresh."}, "structure": {"cell": {"a": 9.658}, "sites": [["La", "12a", 0.375, 0, 0.25], ["Te", "16c", 0.0755, 0.0755, 0.0755]], "relaxed_in": "r²SCAN+rVV10", "starting_structure": "a measured one from the Crystallography Open Database"}, "values": {"band_gap_in_TASK_in_eV": 0, "excess_of_the_least_direct_gap_over_the_band_gap_in_TASK_in_eV": null}, "notes_on_the_results": {"notes": ["Band gap in TASK, by VASP, on the structure that r²SCAN+rVV10 gave: none, so it is a metal.", "Band gap in r²SCAN+rVV10 itself, by our DFT code in the ground state: none, so it is a metal."]}, "run_times": {"this_calculation": ["VASP, TASK ground state and band-edge search (14 atoms, 4×4×4 k-mesh): 20 min on 16 vCPUs (Intel Xeon)."]}}